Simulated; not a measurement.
{"formula": "KCe2CuS5", "space_group": "I4/mcm", "property": "band gap", "method": {"name": "HSE06, without phonons or spin–orbit coupling, but for the values that name the coupling", "program": "dft", "known_error": "In our three tests on gaps that end in an empty f level, HSE06 without spin–orbit coupling lay 0 to 1.1 eV above the measured optical gap."}, "notes": ["The change that spin–orbit coupling makes to the gap is from HSE06 made self-consistent with it.", "Coordinates of k are in the reciprocal axes of the conventional cell.", "The remaining notes are on the crystal's structure and ground state.", "r²SCAN leaves the 4f electron of trivalent Ce at the Fermi level, which can make an insulator a metal. A partly filled 4f shell has several states in r²SCAN, and a calculation can end in one that is up to 0.1 eV per atom above the lowest."], "caution": "The crystal's structure or ground state is in some doubt; see the notes after the results.", "structure": {"cell": {"a": 7.747, "c": 13.378}, "sites": [["K", "4a", 0, 0, 0.25], ["Ce", "8h", 0.1657, 0.6657, 0], ["Cu", "4b", 0, 0.5, 0.25], ["S", "4c", 0, 0, 0], ["S", "16l", 0.1444, 0.6444, 0.3714]], "relaxed_in": "r²SCAN", "starting_structure": "a calculated one from the Alexandria database"}, "values": {"band_gap_eV": 0.92, "gap_type": "indirect", "valence_top_at": "zone-boundary point k = (0.5, 0.5, 0)", "conduction_bottom_at": "zone-boundary point k = (0, 0, 1)", "least_direct_gap_eV": 0.97, "least_direct_gap_at": "Γ", "band_gap_with_spin_orbit_eV": 0.79, "gap_type_with_spin_orbit": "indirect, but nearly direct", "valence_top_with_spin_orbit_at": "Γ", "least_direct_gap_with_spin_orbit_eV": 0.82}, "ground_state": {"method": "r²SCAN", "program": "dft", "energy_above_hull_meV_per_atom": 69, "band_gap_eV": 0.29, "magnetic_order": "none"}, "notes_on_the_results": {"notes": ["The remaining notes are on the crystal's structure and ground state.", "Its Ce comes out tetravalent, with no moment, which is doubtful in a compound without N, O, F or Cl: in our tests Ce was trivalent in all 30 such compounds that had a gap and a measured structure, though most of their formulas ask for that. So the real crystal, if it exists, may have moments on Ce, and then a narrower gap or none, whatever the method's usual error."]}, "run_times": {"this_property": ["HSE06 single point with band energies, 4 runs (18 atoms): from 98 s (16 k-points, bands at 3 k-points) to 6.5 min (75 k-points, bands at 3 k-points) on 16 vCPUs, summing to 14 min.", "HSE06 single point, 2 runs (18 atoms): 55 s (16 k-points) and 2.8 min (75 k-points) on 16 vCPUs (Intel Xeon).", "r²SCAN+SOC single point with band energies (18 atoms, 32 k-points, with a search for the band edges over many further k-points): 33 s on 16 vCPUs (Intel Xeon).", "HSE06+SOC single point (18 atoms, 16 k-points): 4.9 min on 16 vCPUs (AMD EPYC).", "HSE06+SOC single point with band energies (18 atoms, 16 k-points, bands at 3 k-points): 11 min on 32 vCPUs (Intel Xeon).", "Together these used 12 vCPU-hours."]}}